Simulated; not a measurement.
{"formula": "ScWB4", "space_group": "P6/mmm", "property": "Bader charges", "method": {"name": "r²SCAN, with Bader's analysis of the density", "program": "our DFT code", "known_error": "In our tests on over 100 crystals, our DFT code's and VASP's mean charges of an element differed by 0.01 e in the median, and by about 0.3 e at most, in perchlorates, where our DFT code's match a calculation with all the electrons."}, "notes": ["A Bader charge is not an oxidation state: in a salt it's usually smaller, and in an alloy it also counts how the atoms share the space.", "Our own script averages the atoms' charges, and gives any maximum of the density on a bond between two like atoms of a non-metal or metalloid to those atoms.", "Electrons between the atoms, as in an electride, count as an atom's unless the density has a maximum there.", "The values leave out spin–orbit coupling."], "caution": "The crystal's structure or ground state is in some doubt; see the notes after the results.", "structure": {"cell": {"a": 3.064, "c": 6.77}, "sites": [["Sc", "1a", 0, 0, 0], ["W", "1b", 0, 0, 0.5], ["B", "4h", "1/3", "2/3", 0.2588]], "relaxed_in": "r²SCAN", "starting_structure": "a calculated one from the Open Quantum Materials Database"}, "values": {"mean_charges_e": {"Sc": 1.51, "W": 1.19, "B": -0.68}, "mean_basin_volumes_Å3": {"Sc": 9.2, "W": 12.1, "B": 8.4}}, "ground_state": {"method": "r²SCAN", "program": "our DFT code", "energy_above_hull_meV_per_atom": 98, "magnetic_order": "none"}, "notes_on_the_results": {"notes": ["The remaining notes are on the crystal's structure and ground state.", "Another structure of this formula, one from OQMD in space group Immm, lies 40 meV per atom below the crystal."]}, "run_times": {"this_property": ["Our DFT code, r²SCAN single point with Bader charges (6 atoms, 2,048 k-points): 14 s on 4 vCPUs (AMD EPYC)."]}}